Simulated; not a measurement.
{"formula": "YAu2Sb", "space_group": "I4/mmm", "property": "Mössbauer parameters", "of": {"nucleus": "197Au"}, "method": {"name": "r²SCAN", "program": "dft", "known_error": "Those of linear gold(I) were 11 to 38% too small, and those of square-planar gold(III) up to 1.9 mm/s off, most of all where the measured one is near zero."}, "notes": ["Spin–orbit coupling is left out, which can move the gradients at and beside Au and Sb. In our tests it moved some heavy elements' by next to nothing, and Bi's in Bi₂Se₃ by over half.", "The line was fitted to shifts from −1.47 to +2.45 mm/s, so one outside that range may be further off."], "caution": "Some of these results are doubtful; see the notes after them.", "values": {"sites": {"Au": {"isomer_shift_mm_per_s": null, "quadrupole_splitting_mm_per_s": 0.04}}}, "structure": {"cell": {"a": 4.451, "c": 8.804}, "sites": [["Y", "2a", 0, 0, 0], ["Au", "4d", 0, 0.5, 0.25], ["Sb", "2b", 0, 0, 0.5]], "relaxed_in": "r²SCAN", "starting_structure": "a calculated one from the Alexandria database"}, "ground_state": {"method": "r²SCAN", "program": "dft", "energy_above_hull_meV_per_atom": 128, "magnetic_order": "none"}, "notes_on_the_results": {"notes": ["The parameters are for atoms at rest. Velocities are for the γ ray of 77.3 keV. The splitting has the sign of eQVzz, for the ground level's tabulated quadrupole moment Q of +547 mb (Stone, IAEA, INDC(NDS)-0833, 2021).", "At Au the isomer shift comes out as +3.80 mm/s.", "At Au, a coarser mesh of k-points changes the quadrupole splitting by 0.02 mm/s.", "So its gradient, in 10²¹ V/m², isn't given as a value: Vzz = +0.36 along c and η = 0.", "By Löwdin's projections in the DFT code, Au's d orbitals hold 9.69 electrons, and dxy + dx²−y² − (dxz + dyz)/2 − dz² is +0.04, with z along the axis of Vzz. These counts move charge from anions to cations, so they compare only between sites with like neighbours, and to about 0.03 electron. A positive imbalance makes Vzz more positive, but uneven p orbitals, which aren't counted, often outweigh it.", "The isomer shift is against a source in Pt, from the density at the nucleus by a straight line that is fitted to the measured shifts of 12 sites. It misses those by nearly a fifth of their range, so the shift isn't given as a value."]}, "run_times": {"this_property": ["r²SCAN single point with electric field gradients (4 atoms, 11,664 k-points): 1.9 min on 4 vCPUs (Intel Xeon).", "r²SCAN single point with electric field gradients on a coarser k-mesh as a check (4 atoms, 4,800 k-points): 36 s on 4 vCPUs (Intel Xeon).", "r²SCAN single point (4 atoms, 15×15×15 k-mesh): 14 s on 4 vCPUs (AMD EPYC).", "Together these used 11 vCPU-minutes."]}}